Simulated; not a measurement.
{"formula": "V2WSi6", "space_group": "C222", "property": "plasma frequency and Fermi velocity", "method": {"name": "r²SCAN", "program": "The DFT code and BoltzTraP2 26.3.1", "known_error": "In our tests on 28 metals, its plasma frequencies missed the measured ones by 13% in the median and were mostly too high, most of all in the magnets Fe and FeSn, at 1.7 and 2.6 times the measured."}, "notes": ["BoltzTraP2 interpolated the bands from 1040 irreducible k-points. The sums over the Fermi surface are at 300 K, without spin–orbit coupling. The plasma frequency is Drude's, unscreened. All electrons are taken to have one mean free path λ, which isn't calculated. Correlations that make electrons heavier are left out.", "These are the figures of the magnetic order that is given, and can change much with that order."], "caution": "The crystal's structure or ground state is in some doubt; see the notes after the results.", "values": {"plasma_frequency_eV": 2.3, "rms_fermi_velocity_1e5_m_per_s": 2.72, "resistivity_times_mean_free_path_1e-16_ohm_m2": 30.2, "lowest_plasma_frequency_eV": 1.76, "highest_plasma_frequency_eV": 3.11, "resistivity_times_mean_free_path_along_best_axis_1e-16_ohm_m2": 19.6, "resistivity_times_mean_free_path_along_worst_axis_1e-16_ohm_m2": 45.1}, "structure": {"cell": {"a": 4.579, "b": 7.903, "c": 6.371}, "sites": [["V", "4k", 0.25, 0.25, 0.6677], ["W", "2a", 0, 0, 0], ["Si", "4g", 0, 0.3362, 0], ["Si", "8l", 0.239, 0.4173, 0.3381]], "relaxed_in": "r²SCAN", "starting_structure": "a calculated one, made by putting other elements into a structure from the Materials Project or the Crystallography Open Database and relaxing it with the learned potential PET-OMat"}, "ground_state": {"method": "r²SCAN", "program": "dft", "energy_above_hull_meV_per_atom": 11, "magnetic_order": "antiferromagnetic", "kind_of_order_is_decided_in_this_method": false}, "notes_on_the_results": {"notes": ["The plasma frequency is 3.11 eV along c, 1.77 along a and 1.76 along b, with a root mean square of 2.30. On their own k-mesh, these sums have 0.35 states per eV and atom at the Fermi level.", "The resistivity times λ is 19.6 × 10⁻¹⁶ Ω m² along c, 38.2 along a and 45.1 along b, with a harmonic mean of 30.2.", "The remaining notes are on the crystal's structure and ground state.", "The magnetic order is undecided, since the lowest states are too close to rank with confidence. Only some starts reach its moments, and DFT often gives such a metal moments that the real one lacks, so this one's may not be real."]}, "run_times": {"this_property": ["r²SCAN single point with band energies, 8 runs (18 atoms, 384 k-points, spin-polarised): from 51 s (bands at 72 k-points) to 1.7 min (bands at 520 k-points) on 16 vCPUs (AMD EPYC), summing to 11 min.", "BoltzTraP2, band interpolation and Boltzmann transport, 4 runs (18 atoms, 12 bands): from 3 s (72 irreducible k-points) to 13 s (1,040 irreducible k-points) on 4 vCPUs (Intel Xeon), summing to 25 s.", "Together these used 3.0 vCPU-hours."]}}